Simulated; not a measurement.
{"material": "amorphous Zr₃₆Hf₂₃Al₂₂Si₁₉ oxynitride with 37% N", "family": "amorphous high-κ oxides", "design": {"base": "Zr", "second": "Si", "second_percent": 19, "third": "Hf", "third_percent": 23, "fourth": "Al", "fourth_percent": 22, "nitrogen": 37}, "nominal_atomic_percent": {"Al": 8.48, "Hf": 8.86, "N": 22.74, "O": 38.72, "Si": 7.32, "Zr": 13.87}, "method": "One cell of this glass, which learned potentials quenched from the melt and DFT then relaxed. One cell's values scatter about the glass's. Springs kept the hot anions from pairing. So fast a quench leaves more disorder than a real glass has, and the composition may really crystallise or unmix. VASP then calculated the cells in r²SCAN+rVV10 at one k-point, without spin. A cell counts as relaxed if no force is over 0.15 eV/Å. A learned potential proposes how the ions follow a strain or a field, and directions in which it slides are pinned. That can leave one cell's modulus a fifth too high. The moduli are Voigt's averages, an upper bound. Neighbours are counted within 1.32 times the cation's usual distance to its three nearest anions, and their means are over the cations. The mean bond length averages each kind of bond's median. The formation energy is from the elements' crystals and molecules, whose runs had their own cutoff and k-meshes, with no correction. The electrons' responses are plain r²SCAN's. The spectrum is of independent electrons on a finer mesh, with the empty bands raised by HSE06's shift. Tauc's line is fitted where α is 30,000 to 200,000 per cm, and no gap is given where it ends well below the cells' lowest transitions. The index is at 633 nm, from ε∞ in a finite field, with that spectrum's dispersion.", "check_against_measurements": {"summary": "Against measurements on dense films and bulk glasses of oxides and oxynitrides, this method's mean error, and its root-mean-square error in a change, were: density 1% low and 5% (45 cases); Young's modulus 18% low and 21% (29 cases); index 1% high and 3% (34 cases); dielectric constant κ 3% low and 37% (76 cases); Tauc gap 13% low and 23% (31 cases, and 1 with no value). Over amorphous materials of all sorts, they were 1% high and 2% for 50 bond lengths, and 1% high and 13% for 53 coordination numbers. No formation energy or thermal conductivity was compared.", "properties": {"density": {"bar": "met", "least_change_taken_as_resolved": "12%"}, "Young's modulus": {"bar": "missed, with an error in a change of 21% (23% among films), against a bar of 11% and 64% for predicting no change", "least_change_taken_as_resolved": "26%"}, "refractive index": {"bar": "missed, with an error in a change of 4.1% among films, against a bar of 3.5% and 19% for predicting no change", "least_change_taken_as_resolved": "7%"}, "dielectric constant κ": {"bar": "missed, with an error in a change of 37% (45% among films), against a bar of 15% and 90% for predicting no change", "least_change_taken_as_resolved": "57%"}, "Tauc gap": {"bar": "missed, with an error in a change of 23%, against a bar of 9% and 39% for predicting no change", "least_change_taken_as_resolved": "26%"}, "mean bond length": {"bar": "missed, with an error in a change of 2.7% among films, against a bar of 2% and 22% for predicting no change", "least_change_taken_as_resolved": "4%"}, "mean coordination number": {"bar": "missed, with an error in a change of 13% (15% among films), against a bar of 10% and 69% for predicting no change", "least_change_taken_as_resolved": "17%"}}}, "known_limit": "In the comparison with measurements, five of nine films with much La or Zr had a calculated κ of 1.6 to 1.8 times the measured one, though two of LaLuO₃ had a third too little. So a rise in κ that comes from adding either may not be real.", "atoms_in_the_cell": {"Al": 9, "Hf": 9, "N": 23, "O": 39, "Si": 7, "Zr": 14}, "density_g_per_cm3": 5.525, "youngs_modulus_gpa": 139.151, "mean_coordination": 5.051, "mean_bond_length_angstrom": 2.005, "formation_energy_ev_per_atom": -2.649, "static_dielectric_constant": 16.747, "refractive_index": 2.174, "tauc_gap_ev": 3.865, "bulk_modulus_gpa": 111.615, "shear_modulus_gpa": 53.842, "electronic_dielectric_constant": 4.511, "hse06_gap_between_levels_at_gamma_ev": 3.523, "failures": [], "structure_from_the_learned_potential": {"cubic_cell_side_angstrom": 10.887, "positions_angstrom": {"Al": [[2.371, 6.22, 6.765], [1.798, 0.651, 4.176], [3.967, 0.254, 9.346], [9.304, 8.339, 10.196], [4.372, 5.565, 4.503], [1.144, 3.822, 7.498], [6.272, 8.845, 1.918], [6.611, 9.395, 9.722], [9.132, 10.352, 7.931]], "Hf": [[8.509, 2.963, 10.794], [6.604, 7.396, 6.403], [1.264, 0.888, 7.034], [10.583, 3.386, 4.502], [10.335, 6.704, 6.491], [1.77, 8.46, 4.987], [4.02, 2.375, 6.558], [0.44, 1.178, 1.335], [2.917, 9.448, 1.673]], "N": [[8.086, 2.397, 6.747], [9.703, 6.56, 2.269], [0.019, 2.711, 6.499], [3.96, 5.734, 2.765], [0.985, 4.54, 9.245], [4.324, 2.898, 2.247], [6.014, 5.018, 10.21], [2.436, 10.542, 8.257], [0.916, 10.028, 1.138], [6.474, 3.505, 4.109], [9.431, 3.291, 8.927], [1.257, 5.628, 0.983], [1.39, 7.769, 6.864], [9.416, 5.074, 10.829], [2.424, 2.564, 7.857], [10.569, 7.698, 4.491], [0.724, 4.851, 3.571], [5.6, 3.53, 7.27], [6.775, 2.195, 10.133], [9.402, 5.205, 5.114], [7.581, 7.78, 9.898], [4.651, 8.704, 2.786], [9.421, 1.435, 0.843]], "O": [[9.06, 10.431, 6.178], [5.96, 6.068, 5.102], [1.035, 1.111, 10.177], [9.12, 9.223, 0.837], [2.439, 1.548, 5.501], [5.148, 7.433, 7.705], [4.854, 0.934, 7.726], [3.415, 4.414, 10.818], [3.3, 5.757, 8.201], [1.514, 2.848, 1.11], [8.595, 7.825, 6.371], [4.953, 9.619, 9.097], [4.022, 1.897, 10.143], [10.7, 7.45, 10.875], [1.056, 5.166, 6.427], [0.656, 1.697, 3.385], [9.686, 10.167, 3.171], [3.224, 6.622, 5.315], [9.026, 2.96, 3.388], [3.555, 7.505, 0.738], [7.538, 10.555, 8.649], [9.864, 6.038, 8.293], [1.065, 10.365, 5.325], [3.644, 9.33, 5.737], [7.293, 3.818, 1.475], [2.241, 8.113, 9.462], [10.141, 9.346, 9.003], [7.048, 1.427, 2.507], [6.56, 9.945, 0.576], [1.725, 8.266, 2.912], [4.936, 1.346, 4.699], [10.204, 0.871, 8.02], [6.146, 7.096, 1.575], [7.18, 5.676, 7.373], [3.21, 10.375, 10.839], [3.975, 3.794, 4.851], [6.48, 9.215, 5.478], [3.056, 10.754, 3.255], [7.233, 9.584, 3.161]], "Si": [[7.495, 2.944, 2.894], [10.165, 4.788, 9.283], [9.584, 2.363, 7.511], [10.301, 6.026, 3.796], [10.514, 6.022, 0.875], [4.933, 2.81, 3.799], [4.485, 7.089, 2.026]], "Zr": [[2.329, 6.144, 10.248], [7.359, 4.178, 5.895], [4.923, 10.097, 4.425], [2.179, 2.833, 10.03], [1.211, 9.909, 9.92], [8.226, 10.868, 1.7], [2.355, 4.421, 2.246], [5.391, 5.305, 8.331], [10.636, 8.596, 2.245], [6.65, 1.775, 8.184], [7.391, 6.128, 0.189], [3.413, 8.71, 7.885], [5.218, 3.219, 0.408], [8.663, 9.245, 4.791]]}}, "structure_relaxed_by_dft": {"cubic_cell_side_angstrom": 10.867, "positions_angstrom": {"Al": [[2.377, 6.196, 6.738], [1.833, 0.653, 4.158], [3.945, 0.253, 9.315], [9.263, 8.33, 10.169], [4.388, 5.56, 4.497], [1.141, 3.806, 7.472], [6.256, 8.823, 1.918], [6.578, 9.382, 9.699], [9.108, 10.328, 7.906]], "Hf": [[8.489, 2.961, 10.792], [6.613, 7.392, 6.406], [1.239, 0.861, 6.99], [10.588, 3.335, 4.482], [10.344, 6.712, 6.492], [1.812, 8.427, 4.946], [4.003, 2.38, 6.561], [0.446, 1.174, 1.325], [2.926, 9.431, 1.662]], "N": [[8.06, 2.406, 6.717], [9.652, 6.534, 2.257], [0.012, 2.701, 6.478], [3.956, 5.71, 2.758], [0.987, 4.536, 9.222], [4.267, 2.883, 2.255], [6.017, 4.999, 10.232], [2.421, 10.52, 8.229], [0.92, 9.999, 1.133], [6.434, 3.507, 4.106], [9.405, 3.267, 8.915], [1.265, 5.652, 0.982], [1.401, 7.754, 6.84], [9.41, 5.053, 10.809], [2.397, 2.529, 7.849], [10.55, 7.683, 4.463], [0.701, 4.846, 3.547], [5.58, 3.534, 7.292], [6.769, 2.143, 10.158], [9.366, 5.192, 5.099], [7.538, 7.758, 9.882], [4.638, 8.662, 2.804], [9.402, 1.443, 0.869]], "O": [[9.091, 10.451, 6.154], [5.974, 6.076, 5.087], [1.021, 1.109, 10.17], [9.088, 9.226, 0.822], [2.421, 1.575, 5.485], [5.147, 7.427, 7.699], [4.841, 0.942, 7.719], [3.425, 4.406, 10.794], [3.303, 5.729, 8.169], [1.495, 2.864, 1.1], [8.608, 7.839, 6.378], [4.931, 9.608, 9.07], [4.004, 1.886, 10.126], [10.648, 7.447, 10.863], [1.058, 5.148, 6.393], [0.68, 1.709, 3.379], [9.661, 10.161, 3.154], [3.232, 6.624, 5.294], [8.978, 2.918, 3.452], [3.59, 7.492, 0.719], [7.519, 10.531, 8.632], [9.835, 6.008, 8.263], [1.1, 10.336, 5.288], [3.665, 9.313, 5.709], [7.293, 3.804, 1.491], [2.228, 8.08, 9.431], [10.118, 9.311, 8.965], [6.981, 1.42, 2.503], [6.516, 9.927, 0.576], [1.724, 8.25, 2.885], [4.916, 1.357, 4.719], [10.177, 0.868, 8.014], [6.155, 7.071, 1.605], [7.185, 5.662, 7.354], [3.184, 10.352, 10.801], [3.962, 3.807, 4.867], [6.497, 9.22, 5.503], [3.084, 10.737, 3.237], [7.191, 9.583, 3.165]], "Si": [[7.459, 2.925, 2.909], [10.145, 4.763, 9.263], [9.557, 2.356, 7.488], [10.252, 6.015, 3.785], [10.494, 6.012, 0.876], [4.895, 2.805, 3.806], [4.489, 7.064, 2.03]], "Zr": [[2.365, 6.134, 10.23], [7.404, 4.201, 5.846], [4.956, 10.091, 4.406], [2.168, 2.825, 10.009], [1.195, 9.871, 9.898], [8.184, 10.865, 1.679], [2.333, 4.415, 2.253], [5.406, 5.307, 8.333], [10.601, 8.58, 2.235], [6.633, 1.795, 8.176], [7.396, 6.114, 0.214], [3.399, 8.694, 7.838], [5.208, 3.189, 0.422], [8.649, 9.252, 4.79]]}}, "run_times": ["melt and quench on the learned potential PET-MAD-S 1.6 (with VASP's single points, to correct its pressure), 6 runs (96 to 104 atoms): 5,432 to 6,965 s each on 4 vCPUs (AMD EPYC).", "r²SCAN+rVV10 relaxation in VASP, 6 runs (96 to 104 atoms): 386 to 757 s each on 16 vCPUs (AMD EPYC).", "r²SCAN response to a field in VASP, 4 runs (96 to 101 atoms): 1,363 to 2,137 s each on 16 vCPUs (AMD EPYC, Intel Xeon).", "r²SCAN+rVV10 force constants in VASP, 4 runs (96 to 101 atoms): 455 to 682 s each on 16 vCPUs (AMD EPYC, Intel Xeon).", "r²SCAN+rVV10 elastic constants in VASP, 6 runs (96 to 104 atoms): 708 to 1,159 s each on 16 vCPUs (AMD EPYC, Intel Xeon).", "HSE06 levels in VASP, 4 runs (96 to 101 atoms): 198 to 301 s each on 16 vCPUs (AMD EPYC, Intel Xeon).", "r²SCAN optical spectrum in VASP, 4 runs (96 to 101 atoms): 498 to 830 s each on 16 vCPUs (AMD EPYC, Intel Xeon)."]}